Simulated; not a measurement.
{"formula": "Ca2PdZn4Ge3", "space_group": "P-4m2", "property": "orbital make-up of the electronic states", "method": {"name": "r²SCAN, with Löwdin's projections of the states", "program": "our DFT code", "known_error": "In our tests on 61 crystals, our DFT code and VASP agreed within 0.05 eV on a centre and 1 point on a share nine times in ten, but another choice of orbitals often changes a share by 10 to 60% of itself, and typically moves a centre by 0.1 eV, or by 0.3 for an early metal's d and 0.7 for a metal's p."}, "notes": ["Our DFT code projects the states on free atoms' orbitals, made orthogonal by Löwdin's method, and our own script averages over energy, so counts and shares are approximate.", "A shell's centre is the mean energy of the middle 80% of its filled states, over all its element's atoms, and its marks are the means around their 10% and 90% points. Its count includes its share of the bonds, so a formally empty shell has one too.", "In our tests against measurement (in arXiv:1505.05245 and arXiv:2007.11150), r²SCAN put the d states of Zn and Cd 1.6 to 3.2 eV too high.", "Energies are from the Fermi level, and states are counted down to −12 eV, or −17 for Zn 3d, Ge 4s and Ge 4p. A shell may have gaps between its marks, so its centre is a mean and needn't be a level. Weight in a distant band can pull a mark far out, and the centre too.", "Densities of states are of both spins, and are converged to about 5%, except beside narrow peaks and in dips. Those at the Fermi level are averaged over about 0.1 eV, so beside a steep edge they take in its tail.", "The rest of the states lies in shells that aren't named, such as most elements' outer s, or in no orbital, as between the atoms. Most metals' empty p shells aren't projected on, so their neighbours' counts and shares take in part of that weight.", "The empty d shell of Ca is projected on for the shares, and not for the counts.", "The d shell of Ca is wide enough to take in part of the neighbours' states, so its weight at the Fermi level can be too high."], "structure": {"cell": {"a": 4.149, "c": 10.788}, "sites": [["Ca", "2g", 0, 0.5, 0.2477], ["Pd", "1a", 0, 0, 0], ["Zn", "1c", 0.5, 0.5, 0.5], ["Zn", "1d", 0, 0, 0.5], ["Zn", "2g", 0, 0.5, 0.8645], ["Ge", "1b", 0.5, 0.5, 0], ["Ge", "2g", 0, 0.5, 0.6388]], "relaxed_in": "r²SCAN", "starting_structure": "a calculated one from the Alexandria database"}, "values": {"filled_shells": {"Pd 4d": {"electrons_per_atom": 9.5, "centre_eV": -2.96, "lower_mark_eV": -4.7, "upper_mark_eV": -1.6}, "Zn 3d": {"electrons_per_atom": 10.0, "centre_eV": -7.66, "lower_mark_eV": -8.0, "upper_mark_eV": -7.4}, "Ge 4s": {"electrons_per_atom": 1.7, "centre_eV": -8.82, "lower_mark_eV": -10.5, "upper_mark_eV": -3.5}, "Ge 4p": {"electrons_per_atom": 4.0, "centre_eV": -2.92, "lower_mark_eV": -6.3, "upper_mark_eV": -0.7}}, "states_at_the_fermi_level_per_eV_per_atom": 0.29, "mean_states_per_eV_per_atom_in_ranges_from_the_fermi_level": {"−1.5 to 0 eV": 0.36, "−0.3 to 0 eV": 0.34, "0 to 0.3 eV": 0.25, "0 to 1.5 eV": 0.21}, "shares_at_the_fermi_level_percent": {"Ge 4p": 31, "Ca 3d": 25, "Pd 4d": 6, "Ge 4s": 2, "Zn 3d": 1, "the rest": 35}, "states_at_the_fermi_level_per_eV_per_atom_of_its_element": {"Ca 3d": 0.36, "Pd 4d": 0.18, "Zn 3d": 0.011, "Ge 4s": 0.018, "Ge 4p": 0.3}}, "ground_state": {"method": "r²SCAN", "program": "our DFT code", "energy_above_hull_meV_per_atom": 55, "magnetic_order": "none"}, "notes_on_the_results": {"notes": ["Within 1.5 eV of the Fermi level the density of states, per eV and atom and averaged over about 0.1 eV, is highest (0.41) at −1.40 eV. Within 1.5 eV of the Fermi level it is lowest (0.15) at +1.20 eV."]}, "run_times": {"this_property": ["Our DFT code, r²SCAN single point with density of states, 2 runs (10 atoms, 324 k-points, 1,536-point k-mesh for the density of states): 31 s each on 16 vCPUs (AMD EPYC).", "Of these, the runs added for the analysis of the shells (methods run: r²SCAN) used 8.3 vCPU-minutes.", "Of these, the runs added for the analysis of the Fermi level (methods run: r²SCAN) used 8.3 vCPU-minutes.", "A calculation may also rest on runs that weren't added for it."]}}